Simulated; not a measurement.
{"formula": "Cu3CdCl8", "space_group": "C2/m", "property": "electric field gradients and quadrupole couplings", "method": {"name": "r²SCAN+U+rVV10 (U = 3 eV on Cu)", "program": "dft", "known_error": "In our tests on 74 crystals, none a known magnet or with a U, 83 quadrupole couplings lay typically 10% from the measured ones, but small ones can be far off, and in four salts with nearly degenerate d orbitals Fe's Mössbauer splittings were mostly 1.6 to 3 times too large."}, "notes": ["The gradients are for atoms at rest. Vzz is the tensor's principal value of largest size. A coupling is the size of eQVzz/h, for the isotope's tabulated quadrupole moment Q (Stone, IAEA, INDC(NDS)-0833, 2021). A site's number counts its element's sites in the structure's order.", "The remaining notes are on the crystal's structure and ground state.", "In our tests on five chlorides and bromides, the gap in r²SCAN with a U was up to 1.5 eV too narrow.", "r²SCAN+U+rVV10 can choose the wrong magnetic order, or give one to a crystal that really has none."], "caution": "The crystal's structure or ground state is in some doubt; see the notes after the results.", "values": {"sites": {"Cu1": {"Vzz_1e21_V_per_m2": -12.9, "asymmetry": 0.09, "Vzz_axis": "at 90° to its shortest bond (to Cl)", "isotope": "63Cu", "quadrupole_coupling_size_MHz": 68.6, "highest_NQR_line_MHz": 34.4}, "Cu2": {"Vzz_1e21_V_per_m2": -16.5, "asymmetry": 0.16, "Vzz_axis": "at 90° to its shortest bond (to Cl)", "isotope": "63Cu", "quadrupole_coupling_size_MHz": 87.7, "highest_NQR_line_MHz": 44.0}, "Cd": {"Vzz_1e21_V_per_m2": 11.9, "asymmetry": 0.25}, "Cl1": {"Vzz_1e21_V_per_m2": -11.9, "asymmetry": 0.49, "isotope": "35Cl", "quadrupole_coupling_size_MHz": 23.5, "highest_NQR_line_MHz": 12.2}, "Cl2": {"Vzz_1e21_V_per_m2": -8.56, "asymmetry": 0.55, "isotope": "35Cl", "quadrupole_coupling_size_MHz": 16.9, "highest_NQR_line_MHz": 8.87}, "Cl3": {"Vzz_1e21_V_per_m2": 8.18, "asymmetry": 0.73, "isotope": "35Cl", "quadrupole_coupling_size_MHz": 16.2, "highest_NQR_line_MHz": 8.76}}}, "structure": {"cell": {"a": 12.812, "b": 6.883, "c": 6.894, "beta": 120.1}, "sites": [["Cu", "2a", 0, 0, 0], ["Cu", "4f", 0.25, 0.25, 0.5], ["Cd", "2b", 0, 0.5, 0], ["Cl", "4i", 0.2612, 0, 0.2874], ["Cl", "4i", 0.2509, 0, 0.7311], ["Cl", "8j", -0.0013, 0.2265, 0.2429]], "relaxed_in": "r²SCAN+U+rVV10 (U = 3 eV on Cu)", "starting_structure": "a calculated one from the Alexandria database"}, "ground_state": {"method": "r²SCAN+U+rVV10", "program": "dft", "energy_above_hull_meV_per_atom": 31, "magnetic_order": "antiferromagnetic"}, "notes_on_the_results": {"notes": ["By Löwdin's projections, Cu1's d orbitals hold 9.43 electrons, and dxy + dx²−y² − (dxz + dyz)/2 − dz² is −0.53, with z along the axis of Vzz; Cu2's d orbitals hold 9.41 electrons, and dxy + dx²−y² − (dxz + dyz)/2 − dz² is −0.55, with z along the axis of Vzz. These counts move charge from anions to cations, so they compare only between sites with like neighbours, and to about 0.03 electron. A positive imbalance makes Vzz more positive, but uneven p orbitals, which aren't counted, often outweigh it.", "The gradients are those of the magnetic state, whose order, uneven filling of the orbitals or slight distortion can give a site a gradient or an asymmetry that the structure's symmetry forbids. Where it makes a site's atoms differ, the largest is given. Vzz runs from −11.9 to −11.5 at Cl1 and from −8.56 to −8.01 at Cl2. An NQR line leaves out the hyperfine field of that order, which would split it.", "The remaining notes are on the crystal's structure and ground state.", "In its magnetic order, a distortion shifts atoms by up to 0.01 Å, which is averaged out in the structure that is given.", "The electrons with a U may settle in several states, and this is the lowest that a search found in this cell."]}, "run_times": {"this_property": ["r²SCAN+U+rVV10 single point with electric field gradients (24 atoms, 72 k-points, spin-polarised): 2.4 min on 16 vCPUs (Intel Xeon).", "r²SCAN+U+rVV10 single point (24 atoms, 72 k-points, spin-polarised): 3.0 min on 16 vCPUs (Intel Xeon).", "Together these used 86 vCPU-minutes."]}}